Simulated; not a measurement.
{"formula": "Zr2Al3C4", "space_group": "P6_3/mmc", "property": "phonon-limited electrical resistivity", "method": {"name": "An attempt at harmonic phonons and their coupling to the electrons by linear response in r²SCAN, without spin–orbit coupling", "program": "dft", "known_error": "In our tests, several metals that have been made had an imaginary phonon in PBEsol, and of the 48 that didn't, three had one in r²SCAN."}, "structure": {"cell": {"a": 3.349, "c": 22.228}, "sites": [["Zr", "4f", "1/3", "2/3", 0.5587], ["Al", "2c", "1/3", "2/3", 0.25], ["Al", "4e", 0, 0, 0.1597], ["C", "2a", 0, 0, 0], ["C", "2b", 0, 0, 0.25], ["C", "4f", "1/3", "2/3", 0.1289]], "relaxed_in": "r²SCAN", "starting_structure": "a calculated one from the Materials Project"}, "values": {"resistivity_300K_microohm_cm": null}, "ground_state": {"method": "r²SCAN", "program": "dft", "energy_above_hull_meV_per_atom": 0, "magnetic_order": "none"}, "notes_on_the_results": {"notes": ["No value is given. In r²SCAN it has an imaginary harmonic phonon, of 7.8i meV at q = (0.25, 0.25, 0) in the reciprocal axes of the cell that is given. The crystal may distort, or be held by its atoms' own motion, or the functional may be wrong. In that phonon, Al has 79% of the atoms' mean square displacement and C 20%. That displacement is 87% along c and 13% in the plane of a and b. Of the mean square motion between Al and its nearest neighbours (C), 1% is along the bonds and the rest across them."]}, "run_times": {"this_property": ["r²SCAN single point (18 atoms, 49 k-points): 7 s on 4 vCPUs (AMD EPYC).", "r²SCAN single point (18 atoms, 675 k-points): 9 s on 16 vCPUs (AMD EPYC).", "r²SCAN relaxation (18 atoms, 242 k-points, 4 steps): 9 s on 16 vCPUs (AMD EPYC).", "r²SCAN DFPT electron–phonon coupling with its ground state, Boltzmann resistivity and Eliashberg equations, stopped early after an imaginary phonon (18 atoms, 128 k-points, 16-point q-mesh): 1.8 min on 60 vCPUs (Intel Xeon).", "Together these used 1.9 vCPU-hours."]}}